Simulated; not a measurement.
{"formula": "Nb2S2ICl", "space_group": "Imm2", "property": "band gap", "method": {"name": "HSE06, without phonons or spin–orbit coupling, but for the values that name the coupling", "program": "dft", "known_error": "We have no test on such crystals, and in our tests on other compounds of early transition metals HSE06 was usually wider than the measured gap, mostly an edge of absorption, by 0.4 to 1.0 eV."}, "notes": ["The change that spin–orbit coupling makes to the gap is from HSE06 made self-consistent with it.", "Coordinates of k are in the reciprocal axes of the conventional cell."], "values": {"band_gap_eV": 0.92, "gap_type": "direct", "valence_top_at": "zone-boundary point k = (0, 0, 1)", "conduction_bottom_at": "zone-boundary point k = (0, 0, 1)", "least_direct_gap_eV": 0.92, "band_gap_with_spin_orbit_eV": 0.92, "least_direct_gap_with_spin_orbit_eV": 0.92}, "structure": {"cell": {"a": 7.486, "b": 7.422, "c": 10.136}, "sites": [["Nb", "4c", 0.2176, 0, 0], ["Nb", "4d", 0, 0.1846, 0.1939], ["S", "4c", 0.265, 0, 0.2329], ["S", "4d", 0, 0.2304, 0.9589], ["I", "4c", 0.2514, 0, 0.7054], ["Cl", "4d", 0, 0.277, 0.4611]], "relaxed_in": "r²SCAN", "starting_structure": "a calculated one, made by putting other elements into a structure from the Materials Project or the Crystallography Open Database and relaxing it with the learned potential PET-OMat"}, "ground_state": {"method": "r²SCAN", "program": "dft", "energy_above_hull_meV_per_atom": 33, "band_gap_eV": 0.34, "band_gap_with_spin_orbit_eV": 0.33, "magnetic_order": "none"}, "notes_on_the_results": {"notes": ["The coupling changes the ground state's gap by at most a third, and on average narrows its direct gaps by under a third of the least one, so the bands are taken not to be inverted by it."]}, "run_times": {"this_property": ["HSE06 single point with band energies, 3 runs (12 atoms): from 39 s (45 k-points, bands at 7 k-points) to 51 s (3×3×3 k-mesh, bands at 7 k-points) on 16 vCPUs (Intel Xeon), summing to 2.2 min.", "HSE06 single point, 3 runs (12 atoms): from 22 s (3×3×3 k-mesh) to 57 s (4×4×4 k-mesh) on 16 vCPUs (Intel Xeon), summing to 1.9 min.", "HSE06+SOC single point with band energies (12 atoms, 45 k-points, bands at 2 k-points): 5.0 min on 32 vCPUs (Intel Xeon).", "Together these used 3.7 vCPU-hours."]}}